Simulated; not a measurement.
{"property": "XPS core-level shifts at a defect", "host": "bixbyite In₂O₃", "formula": "In2O3", "space_group": "Ia-3", "defect": "Rh on a site of In", "symbol": "Rh_In(0)", "charge": 0, "series": ["Core-level shifts of the host's atoms around a guest on a site of In in bixbyite In₂O₃"], "method": "Every value is calculated by DFT, and not measured, in the plane-wave PAW program VASP 6.6.1. The cell has 160 sites, on a lattice from r²SCAN in our DFT code, with one mean-value k-point, a cutoff of 410 eV and the PAW files In_d, O and Rh_pv. The start is the lowest state of this charge in an earlier search of many sites, shapes and spins, in r²SCAN and HSE06. Its relaxation is in the meta-GGA r²SCAN, as a closed shell. That state's bonds, charges and core levels are used to choose at most three atoms, within 5.5 Å of the defect. On that structure, r²SCAN, the screened hybrid HSE06 and the GGA PBEsol give each one's binding energy as the difference of two total energies (ΔSCF), without and with a whole core hole. Its electron leaves the cell, the valence electrons relax, and the atoms and the other core electrons are held. The hole has no spin, and there is no spin–orbit coupling. Such an energy holds a constant of the PAW file, so only its shift is given, from a reference in the same supercell. Our own code aligns each cell with the perfect one by its far atoms' core levels, and takes out the potential of a charged defect's images, as Kumagai and Oba's point charges (Phys. Rev. B 89, 195205) in the crystal's calculated static permittivity. Bader charges are from critic2, with the smooth valence density summed in the whole density's basins, so they can differ from all-electron ones. The warm-ups start from neutral atoms' density, which in a charged cell draws a harmless warning from VASP's mixer (BRMIX).", "definitions": "A positive shift is to a higher binding energy. It's that between two peaks of one sample, with one Fermi level, in the limit of few defects. A defect that moves the Fermi level also moves all the peaks together, which isn't counted. A charged defect's own potential is counted, with no screening by free carriers or by a nearby defect of the other sign. The initial-state part is from the Kohn–Sham core level in the ground state, and the screening part is the rest, which is negative where the electrons screen the hole better than at the reference. The final state is the one that an SCF with a closed shell reached, and there are no satellites, widths or intensities. Few atoms lie beside a dilute defect, so a shift doesn't show that its peak could be seen. A small v is a vacancy.", "lab_check": "This method missed its lab check, whose mark was a mean miss of 25%. On 36 shifts of a host's atom with one or two known bonds changed, r²SCAN's mean miss was 0.63 eV, or 56% of the measured shifts' mean size (59% in HSE06 and 52% in PBEsol). Of the 34 that were measured at 0.3 eV or more, it gave 33 the right sign and 1 almost no shift, but it gave the smaller shift of Si–H in silicon the wrong sign. All are lines of O, C, Si, Ge or As, so no metal's line was checked, and none was measured at a lone defect in a bulk crystal. They are of the same bond at a surface, at an interface or in a film, where its strain, screening and charge differ. Our shift was too large in 13 of the 14 where our defect was charged (mostly O–H), and too small in 15 of the 22 where it was neutral. On 6 shifts between two forms of a guest, mostly in heavily doped or implanted samples, r²SCAN's mean miss was 2.55 eV (89%), with every sign right. Most of that miss is from two shifts in SiO₂ between forms of opposite charge, which it made about 2.5 times too large.", "known_error": "In our tests in r²SCAN, a cell about twice as large moved 35 shifts at 16 charged defects by a mean 0.02 eV (1.5% of their mean size) and at most 0.08, and 12 shifts at 6 neutral ones by a mean 0.04 eV (6%) and at most 0.15, at a deep defect in silicon. A cutoff of 600 eV with harder PAW files for the light elements moved 20 shifts by a mean 0.01 eV (0.7%). Like atoms' core levels in the perfect cells differ by up to 0.04 eV, and mostly by under 0.01, so a shift of under 0.1 eV means little. Searching 47 defects again, with three times the random moves, found a state that was over 0.1 eV lower at 5 of their 154 stable charges (3%), all in oxides.", "notes": ["Rh's own line isn't given, as this defect is the reference for Rh's other forms in this crystal."], "lines": [{"line": "O 1s", "atom": "O2", "which": "the O whose bonds the defect changes most, or one of several such, which is on or near a site of its own, 2.1 Å from the nearest part of the defect", "neighbours_in_r²SCAN": "1 Rh at 2.08 Å and 3 In at 2.16 to 2.22 Å", "Bader_charge_in_r²SCAN_e": -1.18, "against": "the line of O in the perfect crystal", "shift_eV": {"r²SCAN": 0.0, "HSE06": -0.01, "PBEsol": 0.07}, "agreement_between_methods": "The three methods agree that it's within 0.1 eV of zero. They span 0.08 eV.", "parts_in_r²SCAN_eV": {"initial_state": 0.18, "screening": -0.18}, "alignment_and_images_included_in_r²SCAN_eV": -0.04, "reference_sites_in_r²SCAN": [{"neighbours": "4 In at 2.13 to 2.23 Å", "Bader_charge_e": -1.29}]}, {"line": "In 3d", "atom": "In9", "which": "of the In at and around the defect, the one with the largest initial-state shift, which is on or near a site of its own, 3.3 Å from the nearest part of the defect", "neighbours_in_r²SCAN": "6 O at 2.14 to 2.22 Å", "Bader_charge_in_r²SCAN_e": 1.92, "against": "the line of In on the same kind of site in the perfect crystal", "shift_eV": {"r²SCAN": -0.1, "HSE06": -0.09, "PBEsol": -0.11}, "shift_from_the_mean_line_of_all_its_sites_eV": {"r²SCAN": -0.09, "HSE06": -0.07, "PBEsol": -0.1}, "agreement_between_methods": "The three methods don't settle the sign, as at least one is within 0.1 eV of zero. They span 0.02 eV.", "parts_in_r²SCAN_eV": {"initial_state": -0.05, "screening": -0.05}, "alignment_and_images_included_in_r²SCAN_eV": -0.04, "reference_sites_in_r²SCAN": [{"share": 0.25, "neighbours": "6 O at 2.18 Å", "Bader_charge_e": 1.94, "shift_from_the_mean_eV": -0.04}, {"is_this_atom's": true, "share": 0.75, "neighbours": "6 O at 2.13 to 2.23 Å", "Bader_charge_e": 1.93, "shift_from_the_mean_eV": 0.01}]}], "structure_in_r²SCAN": {"shape": "One Rh lies on a 6-fold site of In, with 6 O at 2.08 Å. The site of In that holds Rh is of kind 1 of 2, which has 6 O at 2.18 Å in the perfect crystal.", "largest_force_eV_per_Å": 0.03, "nearest_and_most_shifted_atoms": {"columns": "atom, x, y and z (Å from the defect's middle), Bader charge (e), and initial-state shift (eV; In 3d and O 1s) from its own site in the perfect crystal, or for one of the defect's own atoms from its reference", "rows": ["Rh1 0.000 0.000 0.000 +1.35 –", "O2 0.907 -1.342 -1.301 -1.18 +0.18", "O3 1.342 1.301 -0.907 -1.18 +0.18", "O4 -1.301 0.907 -1.342 -1.18 +0.18", "O5 -0.907 1.342 1.301 -1.18 +0.18", "O6 1.301 -0.908 1.342 -1.18 +0.17", "O7 -1.342 -1.301 0.907 -1.18 +0.18", "In8 -0.020 2.516 -2.171 +1.92 -0.04", "In9 -2.171 -0.020 2.516 +1.92 -0.05", "In10 2.171 0.020 -2.516 +1.92 -0.04", "In11 -2.516 2.171 0.020 +1.92 -0.04", "In12 0.020 -2.516 2.171 +1.92 -0.04", "In13 2.516 -2.171 -0.020 +1.92 -0.04", "In14 2.517 2.862 0.009 +1.93 +0.03", "In15 0.009 2.517 2.862 +1.93 +0.03", "In16 -2.862 -0.008 -2.517 +1.93 +0.03"]}, "primitive_cell_Å": ["5.0785 5.0785 5.0785", "5.0785 -5.0785 -5.0785", "-5.0785 5.0785 -5.0785"], "supercell_matrix": [[-1, 1, 0], [-1, -1, -2], [-1, -2, -1]], "nearest_image_Å": 14.4}, "run_times": ["r²SCAN relaxation in VASP, with core levels and a triplet's single point (160 atoms): 1,361 s on 16 vCPUs (AMD EPYC).", "r²SCAN relaxation of the perfect cell in VASP, with core levels and Bader charges (160 atoms): 545 s on 16 vCPUs (AMD EPYC).", "r²SCAN single point in VASP, and its Bader charges in critic2, 2 runs (160 atoms): 965 to 1,784 s each on 16 vCPUs (AMD EPYC, Intel Xeon).", "r²SCAN single points without a core hole and with each, in VASP, from a semilocal warm-up, 3 runs (160 atoms): 1,473 to 2,514 s each on 16 vCPUs (AMD EPYC, Intel Xeon).", "HSE06 single point without a core hole, in VASP, from a semilocal warm-up, 2 runs (160 atoms): 1,614 to 3,245 s each on 16 vCPUs (AMD EPYC, Intel Xeon).", "HSE06 single point with a core hole, in VASP, from a semilocal warm-up, 5 runs (160 atoms): 1,408 to 2,911 s each on 16 vCPUs (AMD EPYC, Intel Xeon).", "PBEsol single points without a core hole and with each, in VASP, from a semilocal warm-up, 3 runs (160 atoms): 446 to 1,856 s each on 16 vCPUs (AMD EPYC).", "PBEsol single point without a core hole, in VASP, from a semilocal warm-up (160 atoms): 215 s on 16 vCPUs (AMD EPYC)."]}